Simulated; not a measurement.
{"step": "MoF6* + SiCl3* → MoF5* + SiCl3F*", "face": "tetragonal MoSi₂(110)", "about": "Part of a network of reactions for the thermal atomic layer deposition of MoSi2 on itself. The slab was cut from the crystal at rev-vdW-DF2's lattice (a = 3.215, c = 7.867 Å), and is 6.8 Å thick, with its lowest 50% of atoms held and Mo and Si outermost. In rev-vdW-DF2 its surface energy is 8% above that of the lowest face that was tried, (112), at chemical potentials midway between those of the film's equilibria with its two neighbouring solids. In rev-vdW-DF2's tests of this slab with Cl, CO and an adatom, a finer k-mesh than the energies' moved an energy of adsorption by up to 0.005 eV (0.2%), a wider cell (where the site was the same) by 0.007 eV (0.3%), and more held layers by 0.04 eV (2.1%), where the percentages are of those energies' mean size. The film is taken to be this form of the crystal, though it may grow in another, or be amorphous.", "method": "Plane-wave PAW DFT in our DFT code. rev-vdW-DF2 made the structures and vibrations, from starts that learned potentials proposed, and r²SCAN+rVV10, optB88-vdW and RPBE are single points on those structures. optB88-vdW is close kin to rev-vdW-DF2, so their agreement shows little, and RPBE has no dispersion, so it binds large fragments too weakly. A star marks what is adsorbed. Each fragment is alone in its cell on a clean face, where a film that grows is crowded and rough. Energies are electronic, with no zero-point energy unless they say so. The slab is Mo36Si72, with its lowest 54 atoms held, in a cell of 1.61 nm² by 25 Å, with a dipole correction. Its k-mesh is 2×2 shifted for structures and 3×3 shifted for energies, which are extrapolated from a Gaussian smearing of 0.2 eV. Each energy had a search for lower electronic states. rev-vdW-DF2's also tested for a magnet, and the other methods have spin only where it found one. Wavenumbers are with the slab held still, so by the reduced mass the stretch of a bond to one of its atoms is too low, by up to about half where that atom is much the lighter. Reactants and products are each at their lowest found, and apart, from runs that aren't among those timed here. For a metal complex that any cycle doses, a whole silane, H2, O2, O3 and N2O, that is only among the forms in which it lands from the gas. Atoms count as bonded within 1.22 times the sum of their covalent radii plus 0.1 Å, and hollows of different stacking aren't told apart.", "search": "The learned potential PET-MAD began 36 scans and 80 guesses with the bonds half made, and refined the lowest, which it also tried at 24 other places. Another learned potential climbed from 32 copies of the lowest tops. DFT tried 3 of the lowest paths, and a lower one may exist. Moves between sites and conformers are taken to be faster than the step. One calculator jumped between all these structures, which is the likely cause of any warning on its trajectory's energy.", "known_errors": ["Against 15 barriers of small molecules on Ru, Rh, Ir and NiAl, derived from measurements (three are those of functionals that match molecular beams, one of them RPBE), the mean absolute error was 0.41 eV (46% of the mean size) in rev-vdW-DF2, 0.50 (55%) in r²SCAN+rVV10, 0.35 (39%) in optB88-vdW and 0.16 (18%) in RPBE. On average rev-vdW-DF2 put the 7 from the gas 0.56 eV (77%) too low, the 5 splittings on the surface 0.29 eV (31%) too low and the 3 recombinations 0.28 eV (22%) too high. In rev-vdW-DF2, 29 differences between them of over 0.2 eV (0.87 on average) were 58% off, and 86% had the right sign. So rev-vdW-DF2 missed our pass mark (0.2 eV and 25%, with differences under 50% off and 85% right in sign). RPBE met it. Trends between faces are barely tested. No measured case had a halogen, a precursor or a large ligand, or was on Mo or a silicide.", "In all 26 whole reactions that were checked against tabulated enthalpies (of metal halides, carbonyls and RuO₄), all four methods put the way from the gaseous precursor to the film too far uphill, by a mean 1.6 to 1.9 eV a molecule (47% to 57% of the mean size). Their spread doesn't show this error, and how it's shared among the steps is unknown.", "A random 162 steps were searched again on PET-MAD alone, about three times as hard and from another seed. In rev-vdW-DF2 its top was over 0.1 eV lower (about 14% of a typical barrier) in 24, and that much higher in 11. Only 10 of the lower ones were converged saddles that lead to the products, and those were at most 0.5 eV lower.", "As a test of the program alone, VASP made r²SCAN+rVV10 single points on the same structures for 1099 steps of smaller fragments without spin. Its barriers differed from our DFT code's by a mean 0.004 eV (0.6% of their mean size), and by at most 0.03."], "outcome": "The top is a saddle that was converged on DFT's forces, with a negative curvature along its mode. DFT relaxations from its two sides gave the structures before and after it. Those could stop at 0.05 eV/Å, so either may be a shelf and no true minimum. It's the highest point of a path of several stages, not all of which DFT followed. The reactants are still whole on both sides of this saddle, so it only changes how they're bound. A further search went on from there towards the products, and its top lies 0.01 eV lower in rev-vdW-DF2.", "top_above_the_reactants_eV": {"rev-vdW-DF2": 0.58, "r²SCAN+rVV10": 0.61, "optB88-vdW": 0.52, "RPBE": 0.73, "range": "0.21 eV, 34% of their mean size (0.09 eV without RPBE)"}, "reaction_energy_eV": {"rev-vdW-DF2": -2.19, "r²SCAN+rVV10": -2.01, "optB88-vdW": -2.07, "RPBE": -1.56, "range": "0.63 eV, 32% of their mean size (0.18 eV without RPBE)", "signs": "agree"}, "rates": {"about": "By transition-state theory, at kT/h over the highest in free energy of the top and the two sides, with no tunnelling, diffusion or count of equivalent paths. Where two fragments meet, a constant is per site, and is to be multiplied by both coverages. The adsorbate's atoms vibrate harmonically on a rigid slab, with imaginary modes and those under 50 cm⁻¹ raised to that, which understates the entropy of what is loosely bound.", "°C": [200, 300, 400], "forward": {"rev-vdW-DF2_zero_point_change_to_the_top_eV": 0.0, "rev-vdW-DF2_prefactor_over_the_top_at_300_°C_per_s": "4.1e+12", "log10_rate_constant_per_s": {"rev-vdW-DF2": [6.4, 7.5, 8.3], "r²SCAN+rVV10": [6.1, 7.3, 8.1], "optB88-vdW": [7.1, 8.1, 8.7], "RPBE": [4.9, 6.2, 7.2], "range": [2.2, 1.9, 1.5], "range_without_RPBE": [1.0, 0.8, 0.6]}}, "backward": {"rev-vdW-DF2_zero_point_change_to_the_top_eV": -0.03, "rev-vdW-DF2_prefactor_over_the_top_at_300_°C_per_s": "4.5e+13", "log10_rate_constant_per_s": {"rev-vdW-DF2": [-15.5, -10.4, -6.8], "r²SCAN+rVV10": [-13.9, -9.0, -5.6], "optB88-vdW": [-13.6, -8.8, -5.4], "RPBE": [-10.4, -6.2, -3.2], "range": [5.1, 4.2, 3.6], "range_without_RPBE": [1.9, 1.6, 1.4]}}}, "in_rev-vdW-DF2": {"apart": {"MoF6*": "F to 1 Mo; F to 1 Si (×2)", "SiCl3*": "Cl to 1 Mo (×2); Si to 1 Mo and 1 Si", "MoF5*": "Mo to 2 Mo and 2 Si; F to 1 Mo (×2)", "SiCl3F*": "Si to 1 Si; Cl to 1 Mo (×3)"}, "along_the_path": {"before": {"eV_against_the_top_on_the_structures_mesh": -0.04, "parting_Mo1–F5_Å": 2.12, "forming_F5–Si9_Å": 3.36, "bonded": "F to 1 Mo (×2); Cl to 1 Mo (×2); Si to 1 Si"}, "top": {"eV_against_the_top_on_the_structures_mesh": 0.0, "parting_Mo1–F5_Å": 2.09, "forming_F5–Si9_Å": 3.39, "bonded": "F to 1 Mo (×2); Cl to 1 Mo (×2); Si to 1 Si"}, "after": {"eV_against_the_top_on_the_structures_mesh": -0.06, "parting_Mo1–F5_Å": 2.06, "forming_F5–Si9_Å": 3.55, "bonded": "F to 1 Mo (×3); Cl to 1 Mo (×2); Si to 1 Si"}}, "at_the_top": {"bonds_to_the_slab_Å": {"F5–Mo(s)": [2.25], "F7–Mo(s)": [2.17], "Cl8–Mo(s)": [2.72], "Si9–Si(s)": [2.35], "Cl11–Mo(s)": [2.66]}, "own_bonds_Å": {"Mo1–F2": 1.86, "Mo1–F3": 1.87, "Mo1–F4": 1.87, "Mo1–F5": 2.09, "Mo1–F6": 1.95, "Mo1–F7": 2.09, "Cl8–Si9": 2.19, "Si9–Cl10": 2.05, "Si9–Cl11": 2.19}, "bader_charge_e": -1.67, "bader_charges_e": {"Mo1": 2.61, "F2": -0.58, "F3": -0.57, "F4": -0.57, "F5": -0.73, "F6": -0.68, "F7": -0.72, "Cl8": -0.68, "Si9": 1.61, "Cl10": -0.68, "Cl11": -0.68}, "work_function_eV": {"clean": 4.45, "with_it": 5.39}, "d_band_centre_of_the_bonded_atoms_when_clean_eV": -0.11, "moment_of_the_cell_μB": 1.39, "largest_move_of_a_slab_atom_Å": 0.22, "wavenumbers_cm-1": "28i 42 46 51 60 67 73 75 94 106 126 134 145 148 160 171 186 206 217 227 230 237 255 288 344 375 376 397 431 539 606 637 660", "structure_Å": "Mo1 0.00 0.00 3.26; F2 1.61 -0.81 3.70; F3 -1.13 -0.90 4.44; F4 0.08 1.47 4.40; F5 -0.30 -1.70 2.08; F6 -1.50 0.79 2.29; F7 1.27 1.15 2.07; Cl8 4.01 -3.03 2.62; Si9 2.09 -4.06 2.48; Cl10 1.12 -3.78 4.26; Cl11 2.35 -6.24 2.55; Mo(s) -0.43 -2.45 -0.04; Mo(s) 1.81 1.35 -0.03; Mo(s) 4.15 -2.56 -0.05; Si(s) 1.79 -3.83 0.15; Mo(s) 1.89 -6.49 -0.06"}}, "notes": ["MoF6* is taken as it lands from the gas, with no full bond from its Mo to the slab. A form with one may be much lower, and may be the one in which it lands on another face.", "Whatever has over nine atoms other than H is in a wider cell than the rest. Each energy is taken against its own cell's clean slab."], "run_times": ["a search for a fragment's poses with the learned potential PET-MAD (115 atoms): 915 s on 16 vCPUs (AMD EPYC).", "a search for a step's saddles with the learned potential PET-MAD, 3 runs (119 atoms): 1,920 to 5,441 s each on 16 vCPUs (AMD EPYC).", "rev-vdW-DF2 search for a saddle and its ends in our DFT code, with the learned potential PET-MAD choosing the steps, 4 runs (119 atoms): 4,801 to 20,530 s each on 16 vCPUs (AMD EPYC, Intel Xeon).", "rev-vdW-DF2 relaxation of a slab in our DFT code (108 atoms): 53 s on 16 vCPUs (Intel Xeon).", "rev-vdW-DF2 single point on a slab in our DFT code, with a search for lower electronic states, 2 runs (108 atoms): 39 to 999 s each on 16 vCPUs (AMD EPYC, Intel Xeon).", "r²SCAN+rVV10 single point on a slab in our DFT code, with a search for lower electronic states (108 atoms): 594 s on 16 vCPUs (Intel Xeon).", "optB88-vdW single point on a slab in our DFT code, with a search for lower electronic states (108 atoms): 76 s on 16 vCPUs (AMD EPYC).", "RPBE single point on a slab in our DFT code, with a search for lower electronic states (108 atoms): 95 s on 16 vCPUs (Intel Xeon).", "searches for saddles and their ends with a learned potential, and not DFT (119 atoms): 25 s on one shared H100.", "rev-vdW-DF2 single point on a slab in our DFT code, with a search for lower electronic states (119 atoms): 298 s on 32 vCPUs (AMD EPYC).", "r²SCAN+rVV10 single point on a slab in our DFT code, with a search for lower electronic states (119 atoms): 600 s on 32 vCPUs (AMD EPYC).", "optB88-vdW single point on a slab in our DFT code, with a search for lower electronic states (119 atoms): 365 s on 32 vCPUs (Intel Xeon).", "RPBE single point on a slab in our DFT code, with a search for lower electronic states (119 atoms): 340 s on 32 vCPUs (AMD EPYC).", "rev-vdW-DF2 force constants of an adsorbate by finite differences in our DFT code, 2 runs (119 atoms): 948 to 1,391 s each on 16 vCPUs (AMD EPYC)."]}